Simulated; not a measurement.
{"formula": "SnNbSe2", "space_group": "P-6m2", "property": "orbital make-up of the electronic states", "method": {"name": "r²SCAN, with Löwdin's projections of the states", "program": "our DFT code", "known_error": "In our tests on 61 crystals, our DFT code and VASP agreed within 0.05 eV on a centre and 1 point on a share nine times in ten, but another choice of orbitals often changes a share by 10 to 60% of itself, and typically moves a centre by 0.1 eV, or by 0.3 for an early metal's d and 0.7 for a metal's p."}, "notes": ["Our DFT code projects the states on free atoms' orbitals, made orthogonal by Löwdin's method, and our own script averages over energy, so counts and shares are approximate.", "A shell's centre is the mean energy of the middle 80% of its filled states, over all its element's atoms, and its marks are the means around their 10% and 90% points. Its count includes its share of the bonds, so a formally empty shell has one too.", "Energies are from the Fermi level, and states are counted down to −17 eV. A shell may have gaps between its marks, so its centre is a mean and needn't be a level. Weight in a distant band can pull a mark far out, and the centre too.", "Densities of states are of both spins, and are converged to about 5%, except beside narrow peaks and in dips. Those at the Fermi level are averaged over about 0.1 eV, so beside a steep edge they take in its tail.", "The rest of the states lies in shells that aren't named, such as most elements' outer s, or in no orbital, as between the atoms. Most metals' empty p shells aren't projected on, so their neighbours' counts and shares take in part of that weight.", "These states are calculated without spin–orbit coupling, which would split Se 4p and Sn 5p."], "values": {"filled_shells": {"Sn 5s": {"electrons_per_atom": 1.7, "centre_eV": -6.55, "lower_mark_eV": -8.9, "upper_mark_eV": -1.9}, "Sn 5p": {"electrons_per_atom": 2.1, "centre_eV": -3.1, "lower_mark_eV": null, "upper_mark_eV": -0.6}, "Nb 4d": {"electrons_per_atom": 4.3, "centre_eV": -2.67, "lower_mark_eV": null, "upper_mark_eV": -0.3}, "Se 4p": {"electrons_per_atom": 4.3, "centre_eV": -3.54, "lower_mark_eV": -5.6, "upper_mark_eV": -1.7}}, "states_at_the_fermi_level_per_eV_per_atom": 0.31, "mean_states_per_eV_per_atom_in_ranges_from_the_fermi_level": {"−1.5 to 0 eV": 0.42, "−0.3 to 0 eV": 0.56, "0 to 0.3 eV": 0.25, "0 to 1.5 eV": 0.24}, "shares_at_the_fermi_level_percent": {"Nb 4d": 55, "Sn 5p": 20, "Se 4p": 15, "Sn 5s": 7, "the rest": 4}, "states_at_the_fermi_level_per_eV_per_atom_of_its_element": {"Sn 5s": 0.083, "Sn 5p": 0.25, "Nb 4d": 0.69, "Se 4p": 0.093}}, "structure": {"cell": {"a": 3.453, "c": 9.203}, "sites": [["Sn", "1a", 0, 0, 0], ["Nb", "1d", "1/3", "2/3", 0.5], ["Se", "2g", 0, 0, 0.3198]], "relaxed_in": "r²SCAN", "starting_structure": "a calculated one, made by putting other elements into a structure from the Materials Project or the Crystallography Open Database and relaxing it with the learned potential PET-OMat"}, "ground_state": {"method": "r²SCAN", "program": "our DFT code", "energy_above_hull_meV_per_atom": 24, "magnetic_order": "none"}, "notes_on_the_results": {"notes": ["Part of Sn 5p lies far down, among the s bands, which pull its lower mark down to −8.5 eV, so that isn't given as a value.", "Part of Nb 4d lies far down, among the s bands, which pull its lower mark down to −8.1 eV, so that isn't given as a value.", "Within 1.5 eV of the Fermi level the density of states, per eV and atom and averaged over about 0.1 eV, is highest (0.70) at −0.65 eV. It stays above half of that from −0.88 to −0.03 eV. Within 1.5 eV of the Fermi level it is lowest (0.13) at +0.60 eV."]}, "run_times": {"this_property": ["Our DFT code, r²SCAN single point with density of states (4 atoms, 576 k-points, 3,388-point k-mesh for the density of states): 51 s on 4 vCPUs (Intel Xeon)."]}}